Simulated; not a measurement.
{"formula": "LaSe", "space_group": "Fm-3m", "property": "a structure, formation energy and energy above competing phases from up to four learned potentials", "method": {"name": "a look by learned potentials, starting from the crystal as relaxed in r²SCAN+rVV10", "program": "UPET 0.3.1; MACE 0.3.16; ASE 3.30", "run_in": "the learned potential PET-MAD", "as_run": ["Learned potentials relaxed the crystal again, with its symmetry kept, so the structure and all values here come from their relaxations and not from DFT's. They give no moments and no gap. This is PET-MAD's structure."], "in_general": "Up to four learned potentials, and not DFT, relax the crystal, its elements and its likeliest competing phases: PET-MAD 1.6 and PET-OMATPES, which learned r²SCAN, and PET-OMat and MACE-MPA-0, which learned PBE. The first that suits it gives the values. None has dispersion or tells magnetic orders apart. For nine in ten dense, nonmagnetic crystals, volume was within 1% of r²SCAN's, and energy above competing phases within 25 meV per atom. ASE relaxes each structure, and our own scripts compare their energies. A gas is taken as a solid, with a fixed correction to r²SCAN's gas in the potentials that learned that functional."}, "notes": ["potential | learned from | space group | volume (Å³ per atom) | formation energy (eV per atom) | height above the lowest mixture (meV per atom)", "Fixed settings of the potentials' relaxations of a crystal and its competing phases, unless a run says otherwise: BFGS moves the atoms and the cell together, in steps of up to 0.15 Å, until the forces are under 0.003 eV/Å or ten energies in a row lie within 0.04 meV per atom. It stops after 300 steps, or fewer in a cell of over 20 atoms, and has then settled only if its energy moved by under 2 meV per atom in the last fifth of those steps."], "values": {"volume_in_a_learned_potential_at_its_own_relaxed_structure_in_Å³_per_atom": 28.39, "formation_energy_in_a_learned_potential_at_its_own_relaxed_structures_in_eV_per_atom": -2.259, "energy_above_competing_phases_in_a_learned_potential_at_its_own_relaxed_structures_in_meV_per_atom": -113}, "structure": {"cell": {"a": 6.08}, "sites": [["La", "4a", 0, 0, 0], ["Se", "4b", 0.5, 0.5, 0.5]], "relaxed_in": "r²SCAN+rVV10", "starting_structure": "a measured one from the Crystallography Open Database"}, "notes_on_the_results": {"notes": ["Learned potentials relaxed the crystal again, with its symmetry kept, so the structure and all values here come from their relaxations and not from DFT's. They give no moments and no gap. This is PET-MAD's structure.", "Relaxed LaSe: space group Fm-3m, 2 atoms in the primitive cell, 28.39 Å³ per atom, 6.37 g/cm³", "{\"group\": \"Fm-3m\", \"cell\": {\"a\": 6.101}, \"sites\": [[\"La\", \"4a\", 0, 0, 0], [\"Se\", \"4b\", 0.5, 0.5, 0.5]]}", "Neighbours: La has 6 Se at 3.05 Å [LaSe₆ octahedron]. Se has 6 La at 3.05 Å.", "PET-MAD | r²SCAN | Fm-3m | 28.39 | −2.259 | −113", "PET-OMATPES | r²SCAN | Fm-3m | 28.33 | −2.276 | −124", "PET-OMat | PBE | Fm-3m | 28.43 | −1.991 | −112", "MACE-MPA-0 | PBE | Fm-3m | 28.38 | −2.015 | −106", "Each potential's energies are on its own scale. It relaxed the elements too, and the listed phases that were likeliest to compete: 2 compounds of other formulas. In PET-MAD the energy above these competing phases is −113 meV per atom, which is the height above the mixture.", "In each potential, the lowest mixture is 50% La₅Se₆ (from Alexandria, space group C2/m) and 50% La₆Se₅ (from Alexandria, space group C2/m), by atoms.", "Relaxing the crystal took 2 steps in PET-MAD, 2 steps in PET-OMATPES (from PET-MAD's result), 2 steps in PET-OMat and 2 steps in MACE-MPA-0."]}, "run_times": {"this_calculation": ["The learned potentials MACE-MPA-0, PET-MAD, PET-OMat and PET-OMATPES, relaxation in each, 7 runs: from 21 s (2 atoms) to 42 s (11 atoms) on 4 vCPUs (AMD EPYC), summing to 3.6 min."]}}